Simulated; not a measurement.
{"formula": "LaMg2H7", "space_group": "P4_12_12", "property": "piezoelectric response", "method": {"name": "r²SCAN, from the Berry phases and stresses of strained cells, the Born charges and the vibrations at Γ, at 0 K", "program": "dft", "known_error": "In our tests of r²SCAN on three crystals like wurtzite, d₃₃ was 2 to 20% from the measured one, and a soft crystal's coefficients, or those whose electrons' and atoms' parts largely cancel, can be much further off."}, "notes": ["The H nuclei's zero-point motion is left out, and can change the response greatly where a hydrogen bond is short or a group of atoms turns easily.", "The coefficients are the independent ones of one domain, in Voigt's notation, with x along a and y in the plane of a and b. e is for a held strain, and d for a free crystal. Both change sign in the inverted crystal.", "The remaining notes are on the crystal's structure and ground state.", "The gap in r²SCAN is typically 20 to 30% too narrow, by our tests."], "caution": "Some of these results are doubtful; see the notes after them.", "structure": {"cell": {"a": 6.334, "c": 9.542}, "sites": [["La", "4a", 0.2285, 0.2285, 0], ["Mg", "8b", 0.023, 0.7375, 0.8993], ["H", "4a", 0.7404, 0.7404, 0], ["H", "8b", 0.0337, 0.9684, 0.3793], ["H", "8b", 0.0635, 0.434, 0.8229], ["H", "8b", 0.1655, 0.699, 0.5059]], "relaxed_in": "r²SCAN", "starting_structure": "a calculated one from the Materials Project"}, "values": {"largest_longitudinal_e_C_per_m2": 0.0, "largest_longitudinal_d_pC_per_N": 0.0, "largest_shear_d_pC_per_N": 1.3, "size_of_hydrostatic_d_pC_per_N": 0.0, "largest_longitudinal_g_mV_m_per_N": 0.0, "largest_thickness_coupling_k2_percent": 0.0, "largest_shear_thickness_coupling_k2_percent": 0.0, "largest_clamped_film_e31f_C_per_m2": 0.06, "largest_harvesting_figure_GPa": 0.03, "e_C_per_m2": {"e14": -0.06}, "d_pC_per_N": {"d14": -1.3}, "elastic_constants_GPa": {"C11": 129, "C12": 44.4, "C13": 35.0, "C33": 122, "C44": 44.6, "C66": 65.5}}, "ground_state": {"method": "r²SCAN", "program": "dft", "energy_above_hull_meV_per_atom": 0, "magnetic_order": "none"}, "notes_on_the_results": {"notes": ["Its symmetry allows a shear response alone, and no longitudinal one. Of e₁₄, 0.00 comes from the electrons with the atoms held, and −0.06 from the atoms' shifts, to which the vibration at 538 cm⁻¹ (98% H, by kinetic energy) gives −0.09.", "A plate's most nearly longitudinal thickness vibration has a coupling k² of under 0.1%, however the plate is cut. A shear thickness vibration's k² is under 0.1% in any cut.", "In a film that its substrate holds in the plane, the transverse coefficient e₃₁,f, which is the charge on its faces for a stretch in the plane, is up to 0.06 C/m² in size, with the film's normal along (x, y, z) = (0.39, 0.92, 0.09). With that normal, e₃₁,f is +0.06 C/m² for a stretch along (x, y, z) = (0.63, −0.34, 0.70), against −0.06 for one across that. Of the +0.06, 0.00 comes from the electrons with the atoms held, and +0.06 from the atoms' shifts, to which the vibration at 538 cm⁻¹ (98% H, by kinetic energy) gives +0.09. The harvesting figure e₃₁,f²/ε is under 0.1 GPa.", "The largest shear coefficient of any cut is 1.3 pC/N in size, with the field along any direction normal to c, and the shear in the plane normal to the field. The crystal isn't polar, so an equal pressure on all sides gives no polarisation.", "No total e here reaches 0.1 C/m², and two programs' values can differ by 0.02 C/m², so e and the figures that follow from it are rough."]}, "run_times": {"this_property": ["r²SCAN DFPT Γ-point phonons, permittivity and Born charges with their ground state (40 atoms, 36 k-points, further k-points of its own for the field's response): 85 s on 16 vCPUs (AMD EPYC).", "r²SCAN single point with Berry-phase polarisation, 3 runs (40 atoms, 48 k-points): 26 to 31 s each on 4 vCPUs (AMD EPYC), summing to 87 s.", "r²SCAN single point with Berry-phase polarisation, 2 runs (40 atoms, 48 k-points): 11 to 13 s each on 16 vCPUs (AMD EPYC).", "Together these used 35 vCPU-minutes."]}}